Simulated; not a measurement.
{"formula": "Cs2NaFeCl6", "space_group": "Fm-3m", "property": "the optical frequencies, with the atoms that move in each", "method": {"name": "lattice dynamics at Γ, starting from the crystal as relaxed in PBEsol", "program": "our DFT code", "run_in": "PBEsol", "as_run": ["Our DFT code calculated the vibrations at Γ by perturbation theory in PBEsol, for the relaxed crystal, in its magnetic order and averaged over that order's domains."], "in_general": "The harmonic frequencies at the zone centre of the primitive cell are calculated in the ground state's own method and magnetic order, for a metal or an insulator. They leave out the longitudinal shift, anharmonicity and the rest of the zone, so they can't show that a crystal is stable. Against 15 or more crystals' measurements, r²SCAN's and HSE06's highest frequency was typically 2 or 3% off, more if soft. Our DFT code gives the force constants, or VASP the forces on displaced atoms, from which our own scripts take them. The scripts impose the crystal's symmetry and the acoustic sum rule, and find the modes."}, "notes": ["Our DFT code calculated the vibrations at Γ by perturbation theory in PBEsol, for the relaxed crystal, in its magnetic order and averaged over that order's domains."], "values": {"lowest_optical_vibration_at_Γ_in_cm⁻¹": 48, "highest_vibration_at_Γ_without_the_longitudinal_shift_in_cm⁻¹": 284}, "structure": {"cell": {"a": 10.26}, "sites": [["Cs", "8c", 0.25, 0.25, 0.25], ["Na", "4a", 0, 0, 0], ["Fe", "4b", 0.5, 0.5, 0.5], ["Cl", "24e", 0.2682, 0, 0]], "relaxed_in": "PBEsol", "starting_structure": "a measured one from the Crystallography Open Database"}, "notes_on_the_results": {"notes": ["Optical vibrations at Γ in cm⁻¹, each with the element that has the largest share of its kinetic energy: 48 (×3, 100% Cl), 49 (×3, 99% Cs), 62 (×3, 52% Cs), 99 (×3, 100% Cl), 123 (×3, 44% Na), 152 (×3, 99% Cl), 168 (×2, 100% Cl), 187 (×3, 47% Na), 242 (×3, 67% Cl), 284 (100% Cl). In a polar crystal these are the transverse frequencies.", "Each element's frequency in cm⁻¹, if one of its atoms moved in every primitive cell, all in step, with the other atoms held, as a root mean square over sites and directions: Cs 48, Na 153, Fe 181 and Cl 150. The root mean square of all the frequencies at Γ, with the three acoustic ones as zero, is 140 cm⁻¹."]}, "run_times": {"this_calculation": ["Our DFT code, PBEsol DFPT Γ-point phonons with their ground state, 2 runs (20 atoms, spin-polarised): 19 min (72 k-points) and 76 min (256 k-points) on 16 vCPUs."]}}